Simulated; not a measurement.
{"formula": "Sr3MgSi2O8", "space_group": "C2/c", "property": "refractive index and optical absorption", "method": {"name": "r²SCAN by independent particles, moved to HSE06's gap, without excitons, local fields, phonons or spin–orbit coupling", "program": "dft", "known_error": "In our tests on 54 crystals with direct gaps over 1.2 eV, it missed the refractive index measured below the gap by 3% on average, while Abbe numbers were about a quarter too high, and absorption near the edge was often only half the measured."}, "notes": ["The onsets share the error of HSE06's gap. In our tests on 19 crystals other than halides to which it gave over 6 eV, HSE06 missed the measured gap, mostly an edge of absorption, by 0.65 eV on average, and was usually too narrow.", "The remaining notes are on the crystal's structure and ground state.", "The gap in r²SCAN is typically 20 to 30% too narrow, by our tests."], "structure": {"cell": {"a": 9.446, "b": 5.458, "c": 13.887, "beta": 90.84}, "sites": [["Sr", "4e", 0, 0.0552, 0.25], ["Sr", "8f", 0.1728, 0.4836, 0.5875], ["Mg", "4a", 0, 0, 0], ["Si", "8f", 0.1603, 0.4885, 0.8652], ["O", "8f", 0.0766, 0.2919, 0.4231], ["O", "8f", 0.0758, 0.233, 0.8867], ["O", "8f", 0.1712, 0.4278, 0.2549], ["O", "8f", 0.1837, 0.0308, 0.0817]], "relaxed_in": "r²SCAN", "starting_structure": "a calculated one from the Materials Project"}, "values": {"refractive_index_at_long_wavelengths": 1.72, "electronic_permittivity": 2.94, "refractive_index_at_589_nm": 1.73, "refractive_index_at_589_nm_by_polarisation": {"at 9° from a": 1.72, "along b": 1.73, "nearly perpendicular to the ab plane": 1.74}, "birefringence_at_long_wavelengths": 0.019, "birefringence_at_589_nm": 0.019, "abbe_number": 65, "onset_of_direct_absorption_at_1_per_μm_eV": 7.01, "onset_above_band_gap_eV": 0.43, "onset_of_direct_absorption_at_10_per_μm_eV": 7.75, "direct_absorption_at_589_nm_per_μm": 0, "efficiency_of_an_ideal_solar_cell_0.5_μm_thick_by_direct_absorption_percent": 0.0}, "ground_state": {"method": "r²SCAN", "program": "dft", "energy_above_hull_meV_per_atom": 0, "magnetic_order": "none"}, "notes_on_the_results": {"notes": ["Every transition is moved up by 0.97 eV, which makes the least direct gap 6.58 eV, as in HSE06. That is also its band gap.", "The transition across r²SCAN's least direct gap, at Γ, is forbidden or nearly so: its Kane energy 2|p|²/m is under 0.01 eV. The first transition at that point whose mean Kane energy is 1 eV or more lies 0.73 eV higher.", "Direct absorption that is under 1 per μm, but can still matter in a thick piece, begins at the least direct gap of 6.58 eV.", "Some polarisation reaches 1 per μm at 6.90 eV, and at 7.43 eV all of them do, a spread of 0.53 eV. The first polarisation lies along b and the last nearly perpendicular to the ab plane, 90° apart.", "Up to 14 eV, the mean ε₂, smoothed by 0.1 eV, has a peak of 4.3 at 10.1 eV."]}, "run_times": {"this_property": ["HSE06 single point with band energies (28 atoms, 24 k-points, bands at 2 k-points): 27 s on 16 vCPUs (AMD EPYC).", "r²SCAN single point with independent-particle optics (28 atoms, 42 k-points, 211 bands, k·p interpolation between the k-points): 1.8 min on 4 vCPUs (AMD EPYC).", "r²SCAN single point with independent-particle optics (28 atoms, 42 k-points, 1 k-point for the optics, 86 empty bands): 43 s on 4 vCPUs (AMD EPYC).", "Together these used 17 vCPU-minutes."]}}